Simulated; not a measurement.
{"formula": "BaFeIrO6", "space_group": "P312", "property": "Mössbauer parameters", "of": {"nucleus": "193Ir"}, "method": {"name": "r²SCAN", "program": "dft", "known_error": "These runs use the DFT code's usual PAW data, as the ground state did."}, "notes": ["The hyperfine field rests on the calculated magnetic order, leaves out its orbital and dipolar parts, which can be as large, and isn't given as a value. It has hardly been tested at this nucleus, and may be several times off.", "Spin–orbit coupling is left out, which can move the gradients at and beside Ir. In our tests it moved some heavy elements' by next to nothing, and Bi's in Bi₂Se₃ by over half.", "The gradients are those of the magnetic state, whose order, uneven filling of the orbitals or slight distortion can give a site a gradient or an asymmetry that the structure's symmetry forbids.", "The gradient at Ir depends on how its open d shell is filled, which spin–orbit coupling, left out here, can change. In our tests on four salts of Fe with nearly degenerate d orbitals, the splittings were mostly 1.6 to 3 times too large.", "Where the asymmetry is near 1, the signs and Vzz's axis say little.", "The remaining notes are on the crystal's structure and ground state.", "The magnetic orders were compared without spin–orbit coupling, which is strong on Ir, and can change which is lowest.", "r²SCAN+U can choose the wrong magnetic order, or give one to a crystal that really has none."], "caution": "The crystal's structure or ground state is in some doubt; see the notes after the results.", "values": {"sites": {"Ir": {"isomer_shift_mm_per_s": 1.14, "quadrupole_splitting_mm_per_s": -1.46, "Vzz_1e21_V_per_m2": -8.32, "asymmetry": 0.93, "Vzz_axis": "at 37° to its shortest bond (to O)", "contact_hyperfine_field_T": null}}}, "structure": {"cell": {"a": 5.245, "c": 5.638}, "sites": [["Ba", "1a", 0, 0, 0], ["Fe", "1d", "1/3", "2/3", 0.5], ["Ir", "1f", "2/3", "1/3", 0.5], ["O", "6l", 0.4005, 0.0134, 0.6927]], "relaxed_in": "r²SCAN+U (U = 2.5 eV on Fe)", "starting_structure": "a calculated one from the Alexandria database"}, "ground_state": {"method": "r²SCAN+U", "program": "dft", "energy_above_hull_meV_per_atom": 63, "magnetic_order": "antiferromagnetic", "kind_of_order_is_decided_in_this_method": false}, "notes_on_the_results": {"notes": ["The parameters are for atoms at rest. Velocities are for the γ ray of 73 keV. They are calculated without the U, on the structure and in the magnetic order that r²SCAN+U gave. The splitting has the sign of eQVzz, for the ground level's tabulated quadrupole moment Q of +751 mb (Stone, IAEA, INDC(NDS)-0833, 2021).", "At Ir the calculation gives a contact hyperfine field of size 96.5 T.", "By Löwdin's projections in the DFT code, Ir's d orbitals hold 6.51 electrons, and dxy + dx²−y² − (dxz + dyz)/2 − dz² is +0.04, with z along the axis of Vzz. These counts move charge from anions to cations, so they compare only between sites with like neighbours, and to about 0.03 electron. A positive imbalance makes Vzz more positive, but uneven p orbitals, which aren't counted, often outweigh it.", "The isomer shift is against Ir metal, from the density at the nucleus by a straight line that is fitted to the measured shifts of 7 sites. So few sites make the known error itself unsure, and five of them are complex ions, which we calculated in salts of our own choice.", "The remaining notes are on the crystal's structure and ground state.", "The magnetic order is undecided, since the lowest states are too close to rank with confidence.", "A distortion to a lower symmetry strains the crystal by up to 2.0% and shifts atoms by up to 0.07 Å, which is averaged out in the structure that is given.", "The electrons with a U may settle in several states, and this is the lowest that a search found in this cell.", "The crystal comes out as a metal with its U, which suits insulators: a U favours moments, and an order of charges or orbitals that would open a gap can be missed.", "We don't give the band gap with spin–orbit coupling, which is in doubt."]}, "run_times": {"this_property": ["r²SCAN single point with electric field gradients (18 atoms, 720 k-points, spin-polarised): 2.8 min on 16 vCPUs (Intel Xeon).", "r²SCAN single point with electric field gradients on a coarser k-mesh as a check (18 atoms, 384 k-points, spin-polarised): 96 s on 16 vCPUs (Intel Xeon).", "r²SCAN single point (18 atoms, 45 k-points, spin-polarised): 72 s on 4 vCPUs (AMD EPYC).", "r²SCAN single point, 2 runs (18 atoms, 384 k-points, spin-polarised): 2.1 to 2.4 min each on 16 vCPUs (AMD EPYC).", "Together these used 2.5 vCPU-hours."]}}